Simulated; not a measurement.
{"formula": "CsHgPu2Cl8", "space_group": "P2/m", "property": "band gap", "method": {"name": "HSE06, without phonons or spin–orbit coupling", "program": "dft", "known_error": "We have no test on such magnets, and in our tests on four magnetic dioxides of actinides HSE06 missed the measured gap by 0.3 eV on average."}, "notes": ["Whether the gap is direct is judged in the zone of the magnetic cell, which is twice as large as the crystal's primitive cell and folds its bands.", "HSE06 with spin–orbit coupling isn't set up here for magnets.", "Spin–orbit coupling, which is left out, splits a partly filled f shell, and may change this gap markedly.", "The remaining notes are on the crystal's structure and ground state.", "A partly filled 5f shell has several states in r²SCAN, and a calculation can end in one that is up to 0.1 eV per atom above the lowest, with another gap and another ranking of the magnetic orders.", "r²SCAN+rVV10 can give a metal moments that are too large, or that the real one lacks, and can choose the wrong order."], "caution": "The crystal's structure or ground state is in some doubt; see the notes after the results.", "structure": {"cell": {"a": 5.781, "b": 8.26, "c": 8.581, "beta": 82.47}, "sites": [["Cs", "1a", 0, 0, 0], ["Hg", "1b", 0, 0.5, 0], ["Pu", "2l", 0.5, 0.252, 0.5], ["Cl", "2m", 0.2209, 0, 0.6081], ["Cl", "2n", 0.2217, 0.5, 0.6099], ["Cl", "4o", 0.3355, 0.2428, 0.2355]], "relaxed_in": "r²SCAN+rVV10", "starting_structure": "a calculated one from the Alexandria database"}, "values": {"band_gap_eV": 0.16, "gap_type": "direct", "least_direct_gap_eV": 0.16, "band_gap_with_spin_orbit_eV": null}, "ground_state": {"method": "r²SCAN+rVV10", "program": "dft", "energy_above_hull_meV_per_atom": 171, "band_gap_eV": 0.0, "band_gap_with_spin_orbit_eV": 0.0, "magnetic_order": "antiferromagnetic"}, "notes_on_the_results": {"notes": ["The remaining notes are on the crystal's structure and ground state.", "The crystal's relaxation moved far from the starting structure.", "The ground state's moments on plutonium are the spins alone, without the orbital moments that spin–orbit coupling brings. The real moments on plutonium, and their order, may be quite different, or they may vanish.", "The ground state's Fermi level lies less than 0.1 eV above a gap of about 0.5 eV, with 2 electrons between them for every 24 atoms, and less than 0.1 eV below a gap of about 0.4 eV, with 2 holes between them for every 24 atoms. r²SCAN puts the filled 5f levels of plutonium too high and the empty ones too low, which can close a gap. Such salts are usually insulators, so the real crystal may well have a gap."]}, "run_times": {"this_property": ["HSE06 single point with band energies, 5 runs (24 atoms, 12 k-points, spin-polarised): from 8.4 min (bands at 5 k-points) to 28 min (bands at 9 k-points) on 32 vCPUs (Intel Xeon), summing to 75 min.", "PBEsol+U single point, 2 runs (24 atoms, 4 k-points, spin-polarised): 41 to 44 s each on 4 vCPUs (Intel Xeon).", "PBEsol+U search for the lowest filling of the orbitals (24 atoms, 4 k-points, spin-polarised, light settings): 5.9 min on 4 vCPUs (Intel Xeon).", "Together these used 40 vCPU-hours."]}}